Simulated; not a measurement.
{"formula": "SrNi3Zn6", "space_group": "R3m", "property": "optical response and colour of a metal", "method": {"name": "r²SCAN", "program": "dft", "known_error": "In our tests on 21 metals, its reflectance near 633 nm missed the measured one by 4 percentage points in the median, but by 19 to 28 in copper, TiN and AuAl₂, and in an earlier test by 38 in VN."}, "notes": ["The spectrum is that of independent particles, without local fields or spin–orbit coupling. The free electrons' damping isn't calculated, but taken as 0.1 eV. The transitions between bands are smeared by 0.1 eV, and their lifetimes, which would smooth peaks and dips, are left out.", "A reflectance is a flat surface's at normal incidence, and the colour is that of its mirror reflection in daylight. They and ε are means over polarisations. The film is free-standing and has that mean ε, and the sunlight is AM1.5G. The sphere is far smaller than the wavelength, and a value for a range is a mean over photon energy.", "The lowest plasmon is taken as the first energy at which ε₁ rises through zero with an ε₂ under 2, or under 5 if that zero is sharp. The strongest peak of energy loss can lie far higher. Over 8 eV ε₁ often grazes zero, so the plasmon can be many eV wide, and another zero could have counted. Its energy hasn't been tested against measurement."], "structure": {"cell": {"a": 5.264, "c": 19.108}, "sites": [["Sr", "3a", 0, 0, 0], ["Ni", "3a", 0, 0, 0.1438], ["Ni", "3a", 0, 0, 0.3389], ["Ni", "3a", 0, 0, 0.6715], ["Zn", "9b", 0.1675, 0.8325, 0.4443], ["Zn", "9b", 0.1687, 0.8313, 0.2374]], "relaxed_in": "r²SCAN", "starting_structure": "a calculated one from the Alexandria database"}, "values": {"unscreened_plasma_energy_of_free_electrons_eV": 3.49, "least_unscreened_plasma_energy_over_polarisations_eV": 3.22, "polarisation_of_plasmon_and_onset": "along c", "lowest_plasmon_eV": 11.92, "interband_onset_eV": null, "reflectance_percent": {"450 nm": 58, "550 nm": 56, "633 nm": 58, "650 nm": 59}, "permittivity_at_633_nm": {"ε1": -5.8, "ε2": 18}, "interband_ε2": {"0.5 eV": 108, "0.75 eV": 65, "1 eV": 43, "1.25 eV": 33, "1.5 eV": 30, "2 eV": 17, "3 eV": 14, "5 eV": 5.6}, "plasmonic_quality_−ε1/ε2_at_633_nm": 0.33, "colour_CIELAB": {"L*": 80, "a*": 1, "b*": -1, "C*": 2}, "sunlight_absorbed_by_an_opaque_piece_percent": 36, "daylight_through_a_10_nm_film_percent": 25, "width_of_hyperbolic_range_eV": 0.0, "absorption_of_a_small_sphere_in_water_um2_per_um3": {"400 to 700 nm": 15, "700 to 1350 nm": 4.5}, "mean_interband_ε2_from_800_to_2500_nm": 51}, "ground_state": {"method": "r²SCAN", "program": "dft", "energy_above_hull_meV_per_atom": 112, "magnetic_order": "none"}, "notes_on_the_results": {"notes": ["The free electrons' plasma energy is 3.49 eV (3.2 across c and 4.0 along c). The plasmon is given for light polarised along c, where the crystal conducts best. With the transitions between bands, the lowest plasmon lies at 11.92 eV, where that polarisation's ε₁ rises through zero and ε₂, with the free electrons' part, is 1.0.", "Up to 8 eV, the mean ε₂ of the transitions between bands has a local peak of 114 at 0.4 eV. For light polarised along c, the ε₂ of the transitions between bands is already over 1 at 0.3 eV, the lowest energy that is looked at, so no onset is given. A clear window, in which it stays under 1 just above the plasmon, is looked for only where the plasmon lies under 5 eV.", "At 633 nm, by axis, ε is −3.0 + 15i across c and −11 + 23i along c. Depending on the polarisation, it reflects 53% across c and 67% along c, a contrast of 13 points by the unrounded values.", "The absorption of a small sphere of it in water has no strong, clear peak between 0.5 and 5 eV, but rises to 88 μm² per μm³ by 5 eV. The sphere's plasmon needs ε₁ near −3.5 and a small ε₂.", "From 2.37 eV to 2.55 eV, ε₁ is negative for one polarisation and positive for another, and that is the widest of several such stretches. But to count as hyperbolic it has to be larger in size than ε₂ in both, and no such range is 0.05 eV wide. Within that stretch it comes nearest at 2.44 eV, where ε is 1.1 + 16i across c and −12 + 17i along c."]}, "run_times": {"this_property": ["r²SCAN single point with independent-particle optics (10 atoms, 448 k-points, 137 bands, k·p interpolation between the k-points): 3.6 min on 4 vCPUs (Intel Xeon)."]}}